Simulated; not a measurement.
{"material": "amorphous SiO₂/largely crystalline HfO₂ with an oxide layer of 50% Ho and 50% W", "family": "dipole layers between amorphous silica and largely crystalline hafnia", "design": {"dopant": "W", "codopant": "Ho", "share": 50}, "added_cations_1e14_per_cm2": {"Ho": 3.63, "W": 3.63}, "method": "Learned potentials made this structure. NEP89 quenched the two films, and PET-MAD relaxed them, and then, with every mass set to 25 u, melted the middle of the stack at 5000 K, held it at 3200 K for 4.5 ps, cooled it to 1400 K in 9 ps and then to 100 K, and relaxed it. r²SCAN in our DFT code at 500 eV (PAW, Γ point, dipole correction) then relaxed it for up to 12 steps, towards 0.12 eV/Å. Atoms tagged 0 stayed where the potentials put them, and those tagged 2 moved as one body. The undoped stacks' and crystalline oxides' values were calculated beforehand in our DFT code, with the same PAW files. A threshold shift is the vacuum step of a blank, which is the same stack with a layer of HfO₂, less this stack's. The learned potential is poor for open 4f shells, so it melted Y in place of Ho, and only the DFT relaxation tells the two apart. There Ho is trivalent, with its 4f electrons held in the core, so their levels are left out of the gap.", "check_against_measurements": "This method missed its check: for six elements, differences between mean shifts were 0.32 V off, where 0.25 was allowed and predicting no change gives 0.44. That supports a large change's direction, and not its size. The other quantities are unchecked. No measured shift was compared for Ho. No measured shift was compared for W.", "limits": "There is no silicon channel, gate metal or fixed charge, and the layer was put at the interface by hand. The potentials have no explicit long-range electrostatics. PET-MAD's energies favour large dipoles more than r²SCAN's do, so it probably exaggerates differences between layers. The slab's free faces can set its gap. The melt's height is fixed by an assumed volume for each oxide, which the added thickness mostly repeats.", "note": "This is one small glass. Its step scatters from glass to glass by 0.6 to 1.2 V, depending on the layer, so only the mean of many is a prediction. A state's shares are as our DFT code divides it among the atoms, and another division would give other shares.", "caution": "Some of these results are doubtful; see the notes after them.", "zero_of_the_shifts": "The blank only adds HfO₂ to HfO₂, which should shift nothing, yet its vacuum step lies 0.26 ± 0.05 V from that of the stack with no layer, for an unknown cause. So the zero of these shifts is unsure by about that much, and those from the blank were mostly more negative than the measured ones. This layer's mean shift is negative from the blank and positive from the stack with no layer, so the calculation doesn't show which way it moves a threshold.", "threshold_shift_of_all_cells_V": {"mean": -0.226, "standard_error": 0.082, "cells": 126, "mean_from_the_stack_with_no_layer": 0.037}, "r2SCAN": {"vacuum_step_hafnia_less_silica_eV": -0.229, "slab_gap_eV": 3.201, "highest_filled_state_shares": {"O": 0.94, "Si": 0.0, "Hf": 0.0, "Ho": 0.04, "W": 0.01}, "lowest_empty_state_shares": {"O": 0.37, "Si": 0.0, "Hf": 0.07, "Ho": 0.0, "W": 0.57}, "threshold_shift_V": -0.942, "largest_force_left_eV_per_angstrom": 0.117, "dopants": {"Ho": {"effective_coordination_number": 4.48, "oxygen_bond_angstrom": 2.195, "share_of_its_oxygens_on_Si": 0.27, "share_of_its_oxygens_on_Hf": 0.27}, "W": {"effective_coordination_number": 4.36, "oxygen_bond_angstrom": 1.816, "share_of_its_oxygens_on_Si": 0.0, "share_of_its_oxygens_on_Hf": 0.56}}, "Si_O_Si_bridges": 47, "oxygens_on_one_Si": 2, "O_O_bonds": 0}, "structure_from_the_learned_potentials": {"cell_angstrom": [10.5, 10.5, 30.0], "elements": "O O O O O Si Si O O O O O O O Si O O Si O O O Si Si Si Si O O Si O O O Si O Si O O O O O O O Si O O O Si O Si O O Si Si O O Si O Si O O Si Si O O O Si O Si O O Si O Si Hf Hf Hf Hf Hf O O O O Hf O O Hf O Hf Hf Hf O O O O Hf O Hf O O O O O O O O O O O O O O O Hf Hf O Hf O Hf O O O Hf O Hf O O O O Hf O Hf O Hf Hf Hf O O O O O O O O O Hf O O O O Ho O O O O O O W W Ho W O Ho Ho O O O O O O W O", "tags": "11101111001111100001111010001011000001101101100001000001001011000110000121212121212221212211122211122221221121121221221211112211111121221221221111111111111111111111111111", "positions_angstrom": [[2.833, 8.487, 12.782], [2.062, 7.466, 10.44], [2.179, 4.445, 10.019], [6.349, 4.383, 5.769], [7.034, 8.982, 9.301], [1.866, 7.22, 12.067], [1.9, 4.247, 11.615], [4.968, 8.22, 11.399], [3.03, 7.819, 6.121], [0.044, 4.913, 8.499], [10.326, 0.257, 10.039], [7.966, 4.086, 11.949], [8.254, 10.068, 11.479], [5.768, 5.456, 11.614], [3.815, 9.401, 11.776], [4.617, 9.996, 6.29], [5.6, 1.878, 5.775], [1.66, 4.864, 8.556], [2.139, 3.711, 7.523], [2.37, 5.665, 12.283], [7.496, 7.535, 11.503], [6.386, 3.923, 11.461], [2.44, 8.708, 9.428], [7.954, 4.515, 6.033], [5.988, 6.959, 11.02], [3.749, 8.804, 8.47], [10.024, 2.492, 7.455], [2.183, 3.877, 5.902], [6.401, 3.244, 9.967], [4.959, 3.397, 7.848], [0.137, 10.224, 12.686], [9.355, 3.326, 11.449], [3.728, 3.622, 5.472], [8.817, 10.15, 6.169], [9.662, 0.844, 5.437], [1.021, 2.878, 5.307], [1.15, 9.013, 8.468], [5.393, 2.882, 12.29], [6.169, 6.647, 9.423], [2.187, 6.271, 7.96], [0.268, 4.067, 11.811], [4.111, 2.006, 11.692], [5.723, 0.973, 8.248], [9.47, 8.365, 9.85], [2.89, 9.827, 10.518], [6.803, 7.678, 8.32], [1.872, 5.429, 5.494], [10.202, 9.527, 8.952], [5.679, 7.827, 7.151], [4.207, 0.438, 12.295], [5.149, 3.364, 6.221], [10.038, 2.383, 5.827], [9.385, 9.998, 7.67], [8.171, 4.303, 7.648], [5.798, 0.552, 6.666], [4.187, 1.963, 10.077], [9.48, 3.697, 8.397], [8.848, 3.365, 5.287], [9.354, 1.851, 12.045], [4.233, 8.568, 6.956], [8.062, 8.783, 10.548], [9.195, 3.162, 9.858], [7.244, 10.468, 6.286], [8.555, 5.945, 5.516], [9.135, 7.288, 6.236], [2.787, 2.916, 12.092], [5.357, 2.375, 9.03], [8.223, 7.359, 7.595], [0.26, 7.228, 6.414], [1.817, 6.752, 6.449], [8.934, 8.699, 5.434], [9.722, 0.349, 11.578], [0.967, 1.303, 24.277], [5.075, 4.878, 20.616], [3.561, 3.053, 23.192], [10.462, 8.333, 20.536], [8.81, 6.553, 23.169], [4.094, 3.06, 21.024], [2.445, 4.802, 22.896], [3.85, 4.839, 19.054], [7.69, 4.804, 22.884], [2.636, 3.092, 19.187], [4.932, 3.057, 24.665], [7.374, 10.047, 24.702], [6.226, 1.301, 24.288], [9.007, 10.144, 21.024], [3.562, 6.555, 23.189], [7.675, 6.289, 19.12], [8.808, 10.053, 23.168], [2.118, 3.051, 24.713], [1.101, 6.551, 20.891], [3.784, 6.529, 21.067], [3.961, 8.215, 19.102], [6.227, 4.803, 24.285], [10.176, 3.053, 24.644], [0.971, 4.8, 24.279], [1.181, 2.995, 20.716], [6.332, 10.023, 20.839], [6.983, 6.527, 14.523], [4.971, 1.309, 22.707], [4.972, 8.303, 22.705], [7.375, 6.553, 24.7], [2.117, 6.553, 24.706], [3.826, 9.991, 21.061], [7.691, 8.302, 22.881], [10.218, 1.306, 22.687], [7.505, 2.994, 17.329], [9.113, 4.603, 18.954], [10.219, 8.307, 22.689], [6.838, 1.702, 19.725], [3.01, 10.054, 17.297], [6.228, 8.3, 24.284], [5.653, 6.231, 15.87], [7.375, 3.054, 24.702], [0.97, 8.304, 24.276], [6.308, 6.48, 20.724], [3.56, 10.056, 23.188], [4.931, 10.056, 24.66], [6.449, 5.98, 17.61], [2.116, 10.054, 24.709], [2.565, 9.972, 19.414], [4.938, 8.251, 16.047], [5.115, 1.162, 20.641], [7.054, 8.253, 19.254], [10.177, 6.554, 24.643], [4.931, 6.555, 24.665], [7.978, 9.816, 17.003], [5.35, 8.262, 20.549], [9.178, 1.455, 18.881], [2.506, 6.537, 19.434], [9.448, 8.334, 15.048], [10.476, 4.767, 20.544], [8.808, 3.054, 23.169], [10.471, 1.305, 20.561], [2.443, 1.305, 22.894], [10.219, 4.801, 22.691], [9.125, 3.027, 21.009], [2.446, 8.307, 22.896], [4.969, 4.808, 22.706], [9.096, 6.59, 20.805], [10.175, 10.059, 24.642], [7.69, 1.302, 22.89], [1.305, 1.14, 18.949], [7.747, 10.165, 19.299], [2.631, 2.783, 17.197], [4.882, 0.718, 15.621], [0.474, 7.442, 12.792], [1.101, 10.036, 20.886], [1.08, 9.473, 14.361], [4.681, 4.618, 15.432], [3.764, 1.296, 19.235], [5.758, 10.304, 18.157], [1.85, 3.923, 14.599], [1.439, 8.242, 19.066], [0.385, 9.688, 16.59], [4.715, 9.9, 16.785], [8.029, 3.018, 18.942], [3.614, 2.753, 15.309], [0.622, 4.695, 15.635], [1.373, 4.845, 19.057], [8.834, 6.854, 13.58], [0.902, 1.387, 16.792], [1.341, 6.054, 16.476], [9.546, 9.141, 18.859], [6.766, 4.238, 19.729], [9.813, 5.244, 14.54], [1.898, 0.881, 14.969], [8.996, 7.055, 17.54], [9.338, 8.704, 16.887], [10.418, 3.376, 16.634]]}, "structure_after_r2SCAN": {"cell_angstrom": [10.5, 10.5, 30.0], "elements": "O O O O O Si Si O O O O O O O Si O O Si O O O Si Si Si Si O O Si O O O Si O Si O O O O O O O Si O O O Si O Si O O Si Si O O Si O Si O O Si Si O O O Si O Si O O Si O Si Hf Hf Hf Hf Hf O O O O Hf O O Hf O Hf Hf Hf O O O O Hf O Hf O O O O O O O O O O O O O O O Hf Hf O Hf O Hf O O O Hf O Hf O O O O Hf O Hf O Hf Hf Hf O O O O O O O O O Hf O O O O Ho O O O O O O W W Ho W O Ho Ho O O O O O O W O", "tags": "11101111001111100001111010001011000001101101100001000001001011000110000121212121212221212211122211122221221121121221221211112211111121221221221111111111111111111111111111", "positions_angstrom": [[2.843, 8.384, 12.741], [2.116, 7.392, 10.381], [2.188, 4.416, 10.001], [6.349, 4.383, 5.769], [7.038, 8.97, 9.304], [1.896, 7.123, 11.995], [1.921, 4.174, 11.599], [4.987, 8.173, 11.377], [3.03, 7.819, 6.121], [0.044, 4.913, 8.499], [10.301, 0.258, 10.024], [7.976, 4.048, 11.925], [8.257, 10.017, 11.484], [5.759, 5.396, 11.56], [3.823, 9.334, 11.763], [4.617, 9.996, 6.29], [5.6, 1.878, 5.775], [1.66, 4.864, 8.556], [2.139, 3.711, 7.523], [2.423, 5.587, 12.257], [7.515, 7.465, 11.455], [6.394, 3.872, 11.45], [2.439, 8.679, 9.418], [7.954, 4.515, 6.033], [5.997, 6.904, 10.998], [3.749, 8.804, 8.47], [10.024, 2.492, 7.455], [2.183, 3.877, 5.902], [6.419, 3.206, 9.948], [4.959, 3.397, 7.848], [0.175, 10.144, 12.616], [9.365, 3.273, 11.44], [3.728, 3.622, 5.472], [8.817, 10.15, 6.169], [9.662, 0.844, 5.437], [1.021, 2.878, 5.307], [1.15, 9.013, 8.468], [5.409, 2.807, 12.242], [6.175, 6.622, 9.394], [2.187, 6.271, 7.96], [0.289, 4.001, 11.768], [4.126, 1.938, 11.65], [5.723, 0.973, 8.248], [9.478, 8.346, 9.831], [2.864, 9.775, 10.532], [6.803, 7.678, 8.32], [1.872, 5.429, 5.494], [10.202, 9.527, 8.952], [5.679, 7.827, 7.151], [4.233, 0.375, 12.254], [5.149, 3.364, 6.221], [10.038, 2.383, 5.827], [9.385, 9.998, 7.67], [8.171, 4.303, 7.648], [5.798, 0.552, 6.666], [4.186, 1.92, 10.04], [9.48, 3.697, 8.397], [8.848, 3.365, 5.287], [9.344, 1.803, 12.04], [4.233, 8.568, 6.956], [8.073, 8.741, 10.546], [9.198, 3.135, 9.845], [7.244, 10.468, 6.286], [8.555, 5.945, 5.516], [9.135, 7.288, 6.236], [2.794, 2.828, 12.026], [5.359, 2.368, 9.023], [8.223, 7.359, 7.595], [0.26, 7.228, 6.414], [1.817, 6.752, 6.449], [8.934, 8.699, 5.434], [9.72, 0.302, 11.574], [1.05, 0.909, 24.021], [5.149, 4.496, 20.364], [3.645, 2.659, 22.936], [10.539, 7.942, 20.291], [8.893, 6.159, 22.913], [4.171, 2.667, 20.761], [2.528, 4.408, 22.64], [3.917, 4.455, 18.81], [7.773, 4.41, 22.628], [2.712, 2.705, 19.013], [5.015, 2.663, 24.41], [7.458, 9.653, 24.446], [6.31, 0.907, 24.032], [9.081, 9.769, 20.766], [3.646, 6.161, 22.933], [7.736, 5.907, 18.857], [8.891, 9.659, 22.912], [2.202, 2.656, 24.457], [1.18, 6.168, 20.643], [3.861, 6.143, 20.809], [4.027, 7.816, 18.842], [6.31, 4.409, 24.03], [10.26, 2.658, 24.388], [1.054, 4.406, 24.023], [1.25, 2.609, 20.508], [6.398, 9.637, 20.593], [7.01, 6.183, 14.269], [5.055, 0.915, 22.451], [5.055, 7.909, 22.449], [7.459, 6.159, 24.444], [2.2, 6.159, 24.45], [3.902, 9.601, 20.795], [7.774, 7.908, 22.625], [10.302, 0.912, 22.431], [7.575, 2.618, 17.084], [9.181, 4.222, 18.694], [10.303, 7.913, 22.433], [6.911, 1.298, 19.45], [3.036, 9.655, 17.043], [6.311, 7.906, 24.028], [5.681, 5.876, 15.622], [7.458, 2.66, 24.446], [1.054, 7.91, 24.02], [6.38, 6.087, 20.452], [3.643, 9.662, 22.932], [5.014, 9.662, 24.404], [6.52, 5.623, 17.34], [2.199, 9.659, 24.454], [2.627, 9.58, 19.165], [4.96, 7.893, 15.746], [5.183, 0.77, 20.382], [7.123, 7.875, 19.017], [10.261, 6.16, 24.387], [5.014, 6.16, 24.409], [7.991, 9.441, 16.787], [5.415, 7.872, 20.294], [9.272, 1.09, 18.6], [2.57, 6.147, 19.178], [9.523, 8.06, 14.847], [10.542, 4.39, 20.295], [8.891, 2.66, 22.913], [10.537, 0.912, 20.32], [2.527, 0.911, 22.638], [10.302, 4.407, 22.435], [9.185, 2.633, 20.738], [2.529, 7.912, 22.64], [5.053, 4.414, 22.45], [9.174, 6.205, 20.536], [10.258, 9.665, 24.386], [7.774, 0.908, 22.635], [1.383, 0.775, 18.736], [7.792, 9.782, 19.066], [2.653, 2.437, 17.01], [4.882, 0.369, 15.378], [0.472, 7.321, 12.64], [1.177, 9.645, 20.635], [1.08, 9.272, 14.253], [4.7, 4.268, 15.209], [3.838, 0.902, 18.973], [5.782, 9.894, 17.905], [1.909, 3.674, 14.434], [1.497, 7.854, 18.812], [0.399, 9.438, 16.403], [4.739, 9.529, 16.526], [8.108, 2.634, 18.696], [3.617, 2.409, 15.157], [0.664, 4.42, 15.462], [1.434, 4.442, 18.831], [8.875, 6.601, 13.44], [0.898, 1.116, 16.646], [1.375, 5.757, 16.345], [9.625, 8.786, 18.619], [6.826, 3.842, 19.465], [9.877, 4.993, 14.35], [1.927, 0.648, 14.832], [9.067, 6.702, 17.287], [9.387, 8.377, 16.699], [10.45, 3.091, 16.428]]}, "notes_on_the_results": {"known_limit": "Where our DFT code holds a lanthanide's 4f shell in the core, it uses pslibrary's PAW files with an added f projector. That projector was set by agreement with VASP, so a repeat in VASP isn't wholly independent. "}, "run_times": ["melt and quench of 2 cells with the learned potential PET-MAD, 64 runs (170 atoms): 2,266 to 6,085 s each on 4 vCPUs (AMD EPYC, Intel Xeon).", "r²SCAN relaxation in our DFT code, 127 runs (170 atoms): 151 to 2,371 s each on 16 vCPUs (AMD EPYC, Intel Xeon).", "HSE06 single point in our DFT code, 4 runs (170 atoms): 523 to 592 s each on 16 vCPUs (AMD EPYC)."]}